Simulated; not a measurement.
{"formula": "Zr5Sn3B", "space_group": "P6_3/mcm", "property": "phonon-limited electrical resistivity", "method": {"name": "Harmonic phonons and their coupling to the electrons by linear response in r²SCAN, without spin–orbit coupling, and then the Boltzmann equation, whose result our own script scales to the converged plasma energy", "program": "dft", "known_error": "In our tests it gave 0.35 to 1.6 times the measured resistivities of 37 compounds, and typically 0.85 times."}, "notes": ["The mesh of phonons stands for a supercell 12 Å wide. The electrons' smearing of 0.4 eV, with which the phonons were calculated, can hide a weak charge-density wave. For the sums over the Fermi surface, the phonons and their coupling were interpolated onto a much denser mesh.", "The resistivity that is given without an axis is the inverse of the conductivity's mean over directions, the mean free path is a mean too, and the plasma energy a root mean square.", "In our tests on 20 superconductors, λ in r²SCAN was typically 1.5 times the value inferred from experiment."], "caution": "Some of these results are doubtful; see the notes after them.", "values": {"resistivity_300K_microohm_cm": 58, "resistivity_by_axis_300K_microohm_cm": {"a": 110, "c": 29}, "resistivity_rise_300K_percent_per_K": 0.37, "resistivity_77K_microohm_cm": 9.2, "resistivity_of_8nm_wire_along_best_of_three_axes_300K_microohm_cm": 35, "current_weighted_mean_free_path_300K_nm": 4.8, "drude_lifetime_300K_fs": 12, "electronic_thermal_conductivity_by_wiedemann_franz_300K_W_per_m_K": 13, "plasma_energy_eV": 2.7, "plasma_energy_by_axis_eV": {"a": 1.8, "c": 3.9}, "root_mean_square_fermi_speed_1e6_m_per_s": 0.34, "states_of_both_spins_at_fermi_level_per_eV_per_atom": 0.5, "electron_phonon_coupling_lambda": 0.35, "transport_electron_phonon_coupling": 0.37, "phonon_energy_below_which_half_of_the_transport_coupling_lies_meV": 16, "phonon_energy_below_which_half_of_the_resistivity_at_77K_lies_meV": 12}, "structure": {"cell": {"a": 8.552, "c": 5.829}, "sites": [["Zr", "4d", "1/3", "2/3", 0], ["Zr", "6g", 0.2295, 0, 0.25], ["Sn", "6g", 0.6013, 0, 0.25], ["B", "2b", 0, 0, 0]], "relaxed_in": "r²SCAN", "starting_structure": "a calculated one from the Materials Project"}, "ground_state": {"method": "r²SCAN", "program": "dft", "energy_above_hull_meV_per_atom": 0, "magnetic_order": "none"}, "notes_on_the_results": {"notes": ["The density of states is averaged over much less than 0.1 eV, and a mean over that range differs from it.", "In μΩ cm, the resistivity is 1207 times the transport coupling, λ_tr, over the square of the plasma energy in eV, times 0.93 for how fully 300 K excites the phonons, and times 1.03 for the rest: the current favours the states that scatter least, and the bands change within kT of the Fermi level. The rise with temperature and the value at 77 K are by Ziman's formula, which at 77 K lay 10 to 80% above the full Boltzmann equation in our tests.", "The wire is a square one along c, the best of three directions at right angles, whose walls scatter every electron diffusely. Wires in other directions may differ: in our two tests on cubic metals, they gave up to 7% more in NiAl, and about twice as much in ReO₃.", "The mean free path isn't scaled to the converged plasma energy, and its convergence with the mesh for the Fermi surface wasn't checked. With an eighth of the points on the mesh for the Fermi surface, the resistivity comes out 2% lower, and changes by up to 3% along single directions, and the wire's differs by 3%. The full mesh's density of states is within 3% of the converged one. The phonons' own mesh wasn't refined."]}, "run_times": {"this_property": ["r²SCAN single point (18 atoms, 36 k-points): 12 s on 4 vCPUs (AMD EPYC).", "r²SCAN single point (18 atoms, 324 k-points): 11 s on 16 vCPUs (AMD EPYC).", "r²SCAN relaxation (18 atoms, 175 k-points, 2 steps): 10 s on 16 vCPUs (AMD EPYC).", "r²SCAN DFPT electron–phonon coupling with its ground state, Boltzmann resistivity and Eliashberg equations (18 atoms, 6×6×6 k-mesh, 2×2×2 q-mesh, 14×14×14 fine k- and q-mesh): 29 min on 60 vCPUs (Intel Xeon).", "Together these used 29 vCPU-hours."]}}